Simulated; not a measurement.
{"formula": "Ti2Fe2IrPdAl2", "space_group": "P-4m2", "property": "electric field gradients and quadrupole couplings", "method": {"name": "r²SCAN", "program": "our DFT code", "known_error": "These runs use our DFT code's usual PAW data, as the ground state did."}, "notes": ["The gradients are for atoms at rest. Vzz is the tensor's principal value of largest size. A coupling is the size of eQVzz/h, for the isotope's tabulated quadrupole moment Q (Stone, IAEA, INDC(NDS)-0833, 2021). A site's number counts its element's sites in the structure's order.", "Spin–orbit coupling is left out, which can move the gradients at and beside Ir. In our tests it moved some heavy elements' by next to nothing, and Bi's in Bi₂Se₃ by over half.", "The gradients are those of the magnetic state, whose order, uneven filling of the orbitals or slight distortion can give a site a gradient or an asymmetry that the structure's symmetry forbids. Where it makes a site's atoms differ, the largest is given. An NQR line leaves out the hyperfine field of that order, which would split it.", "The remaining notes are on the crystal's structure and ground state.", "r²SCAN puts the magnetic metals Cr, Fe and Co too low in energy beside many of their compounds, so one that has been made can seem unstable, most of all where that element is among its competing phases.", "r²SCAN can give a metal moments that are too large, or that the real one lacks, and can choose the wrong order."], "caution": "Some of these results are doubtful; see the notes after them.", "structure": {"cell": {"a": 4.239, "c": 6.007}, "sites": [["Ti", "2g", 0, 0.5, 0.2453], ["Fe", "1a", 0, 0, 0], ["Fe", "1c", 0.5, 0.5, 0.5], ["Ir", "1b", 0.5, 0.5, 0], ["Pd", "1d", 0, 0, 0.5], ["Al", "2g", 0, 0.5, 0.7497]], "relaxed_in": "r²SCAN", "starting_structure": "a calculated one from the Open Quantum Materials Database"}, "values": {"sites": {"Ti": {"Vzz_1e21_V_per_m2": -1.44, "asymmetry": 0.97, "isotope": "49Ti", "quadrupole_coupling_size_MHz": 8.6, "highest_NQR_line_MHz": 1.66}, "Fe1": {"Vzz_1e21_V_per_m2": 0.64, "asymmetry": 0.75}, "Fe2": {"Vzz_1e21_V_per_m2": -0.46, "asymmetry": 0.64}, "Ir": {"Vzz_1e21_V_per_m2": -2.34, "asymmetry": 0.37, "Vzz_axis": "along c", "isotope": "191Ir", "quadrupole_coupling_size_MHz": 46.2, "highest_NQR_line_MHz": 23.7}, "Pd": {"Vzz_1e21_V_per_m2": 0.88, "asymmetry": 0.54, "isotope": "105Pd", "quadrupole_coupling_size_MHz": 14.1, "highest_NQR_line_MHz": 4.03}, "Al": {"Vzz_1e21_V_per_m2": 0.37, "asymmetry": 0.76, "isotope": "27Al", "quadrupole_coupling_size_MHz": 1.31, "highest_NQR_line_MHz": 0.36}}}, "ground_state": {"method": "r²SCAN", "program": "our DFT code", "energy_above_hull_meV_per_atom": 46, "magnetic_order": "antiferromagnetic", "kind_of_order_is_decided_in_this_method": false}, "notes_on_the_results": {"notes": ["By Löwdin's projections in our DFT code, Ir's d orbitals hold 8.04 electrons, and dxy + dx²−y² − (dxz + dyz)/2 − dz² is −0.02, with z along the axis of Vzz. These counts move charge from anions to cations, so they compare only between sites with like neighbours, and to about 0.03 electron. A positive imbalance makes Vzz more positive, but uneven p orbitals, which aren't counted, often outweigh it.", "The gradient at Pd is what is left of large parts that cancel. In our repeats of gradients over 0.3 × 10²¹ V/m² that passed our other checks, our DFT code's and VASP's sizes differed by over a quarter at 3 of 36 sites of Pd.", "The gradient at Ir is less sure than the known error says.", "At Ti, Fe1, Fe2, Pd and Al, a coarser mesh of k-points may change the gradient by up to a quarter, or by 0.04 × 10²¹ V/m² where it is small.", "Where the asymmetry is near 1, Vzz's sign and axis say little.", "The remaining notes are on the crystal's structure and ground state.", "In its magnetic order, a distortion strains the crystal by up to 0.2%, which is averaged out in the structure that is given."]}, "run_times": {"this_property": ["Our DFT code, r²SCAN single point with electric field gradients (16 atoms, 896 k-points, spin-polarised): 3.2 min on 16 vCPUs (Intel Xeon).", "Our DFT code, r²SCAN single point with electric field gradients on a coarser k-mesh as a check (16 atoms, 392 k-points, spin-polarised): 12 min on 4 vCPUs (Intel Xeon).", "Our DFT code, r²SCAN single point (16 atoms, 392 k-points, spin-polarised): 2.3 min on 16 vCPUs (AMD EPYC).", "Together these used 2.3 vCPU-hours."]}}